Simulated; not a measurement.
{"formula": "Pd4Cu5As", "space_group": "C2/m", "property": "Bader charges", "method": {"name": "r²SCAN, with Bader's analysis of the density", "program": "our DFT code", "known_error": "In our tests on over 100 crystals, our DFT code's and VASP's mean charges of an element differed by 0.01 e in the median, and by about 0.3 e at most, in perchlorates, where our DFT code's match a calculation with all the electrons."}, "notes": ["Sites are numbered by element in the order of the structure's list, and are given only where an element's atoms differ by 0.05 e or more.", "A Bader charge is not an oxidation state: in a salt it's usually smaller, and in an alloy it also counts how the atoms share the space.", "Our own script averages the atoms' charges, and gives any maximum of the density on a bond between two like atoms of a non-metal or metalloid to those atoms.", "Electrons between the atoms, as in an electride, count as an atom's unless the density has a maximum there."], "values": {"mean_charges_e": {"Pd": -0.26, "Cu": 0.19, "As": 0.07}, "charges_of_unlike_sites_e": {"Cu1": 0.15, "Cu2": 0.21, "Cu3": 0.19}, "mean_basin_volumes_Å3": {"Pd": 15.5, "Cu": 11.4, "As": 14.5}}, "structure": {"cell": {"a": 11.921, "b": 4.336, "c": 5.268, "beta": 101.73}, "sites": [["Pd", "4i", 0.1926, 0, 0.7889], ["Pd", "4i", 0.3996, 0, 0.5886], ["Cu", "2a", 0, 0, 0], ["Cu", "4i", 0.1983, 0, 0.2803], ["Cu", "4i", 0.3984, 0, 0.0714], ["As", "2c", 0, 0, 0.5]], "relaxed_in": "r²SCAN", "starting_structure": "a calculated one from the Alexandria database"}, "ground_state": {"method": "r²SCAN", "program": "our DFT code", "energy_above_hull_meV_per_atom": 51, "magnetic_order": "none"}, "run_times": {"this_property": ["Our DFT code, r²SCAN single point with Bader charges (10 atoms, 720 k-points): 33 s on 16 vCPUs (Intel Xeon)."]}}